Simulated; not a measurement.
{"formula": "Mg2SiO4", "space_group": "Pnma", "property": "the band gap in LAK, TASK, mTASK or HLE17, semilocal stand-ins for a hybrid", "method": {"name": "a meta-GGA made for gaps, starting from the crystal as relaxed in r²SCAN", "program": "VASP 6.6.1", "settings": {"functional": "mTASK"}, "run_in": "mTASK", "in_general": "Each meta-GGA is self-consistent on the ground state's structure and magnetic order, without spin–orbit coupling. In our tests against measured gaps, mean errors for s–p semiconductors and wide-gap insulators were: TASK +0.1 and −0.5 eV, mTASK +0.4 and +0.5, LAK −0.2 and −2.4, HLE17 −0.3 and −1.7, and r²SCAN −0.6 and −2.5. All were low for oxides with empty d shells, and TASK averaged −0.7 in oxides and fluorides. VASP gives the levels, and our own scripts find the band edges. Any check in GPAW calls Libxc through a wrapper of our own for LAK and HLE17, and makes some of its PAW files afresh."}, "values": {"band_gap_in_mTASK_in_eV": 8.0, "excess_of_the_least_direct_gap_over_the_band_gap_in_mTASK_in_eV": 0}, "structure": {"cell": {"a": 10.183, "b": 5.974, "c": 4.752}, "sites": [["Mg", "4a", 0, 0, 0], ["Mg", "4c", 0.2233, 0.25, 0.4911], ["Si", "4c", 0.4062, 0.25, 0.9259], ["O", "4c", 0.0535, 0.25, 0.722], ["O", "4c", 0.4084, 0.25, 0.266], ["O", "8d", 0.163, 0.5326, 0.2765]], "relaxed_in": "r²SCAN", "starting_structure": "a measured one from the Crystallography Open Database"}, "notes_on_the_results": {"notes": ["Band gap in mTASK, by VASP, on the structure that r²SCAN gave: 8.00 eV, direct, at Γ.", "Band gap in r²SCAN itself, by our DFT code in the ground state: 5.66 eV, direct, at Γ."]}, "run_times": {"this_calculation": ["VASP, mTASK ground state and band-edge search (28 atoms, 36 k-points): 12 min on 16 vCPUs (AMD EPYC)."]}}